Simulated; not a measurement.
{"formula": "K2PtCl3F", "space_group": "Amm2", "property": "effective masses", "method": {"name": "r²SCAN+rVV10 without spin–orbit coupling or phonons, as the bare bands' conductivity masses, averaged over each edge's carriers at 300 K", "program": "The DFT code and BoltzTraP2 26.3.1", "known_error": "We have no test on the edges of a gap that may lie between d levels, whose masses depend strongly on the functional."}, "notes": ["A carrier's mass is the harmonic mean over directions.", "The distance to the next band is the least at one k-point, among the states within 0.1 eV of the edge.", "Spin–orbit coupling on its heavy atoms can change the masses markedly.", "Values are capped at 50 mₑ. A heavier mass is only rough, and the interpolation's noise can make it far too light.", "Coordinates of k are in the reciprocal axes of the conventional cell.", "The remaining notes are on the crystal's structure and ground state.", "In our tests on compounds of Rh, Ir, Pd, Pt or Au with oxygen or a halogen, the gap in r²SCAN+rVV10 was typically 30 to 50% narrower than HSE06's, which may itself be too wide.", "With spin–orbit coupling a gap in r²SCAN+rVV10 is usually too narrow, so it needn't be nearer the real one than the gap without."], "structure": {"cell": {"a": 3.859, "b": 8.702, "c": 10.163}, "sites": [["K", "4d", 0, 0.2164, 0], ["Pt", "2b", 0.5, 0, 0.2487], ["Cl", "2b", 0.5, 0, 0.4712], ["Cl", "4e", 0.5, 0.2347, 0.7469], ["F", "2b", 0.5, 0, 0.0474]], "relaxed_in": "r²SCAN+rVV10", "starting_structure": "a calculated one, made by putting other elements into a structure from the Materials Project or the Crystallography Open Database and relaxing it with the learned potential PET-OMat"}, "values": {"electron_mass_mₑ": 0.91, "electron_masses_by_direction_mₑ": {"along b": 0.5, "along c": 0.89, "along a": 6.1}, "electron_density_of_states_mass_mₑ": 1.3, "effective_density_of_conduction_states_at_300_K_per_cm3": 3.8e+19, "conduction_bottom_at": "zone-boundary point k = (0, 0, 1)", "distance_to_the_next_conduction_band_eV": 3.08, "hole_mass_mₑ": 1.6, "hole_masses_by_direction_mₑ": {"along a": 0.54, "along b": "over 50", "along c": "over 50"}, "hole_density_of_states_mass_mₑ": 7.9, "effective_density_of_valence_states_at_300_K_per_cm3": 5.5e+20, "valence_top_at": "zone-boundary point k = (0.5, 0.5, 0.5)", "distance_to_the_next_valence_band_eV": 0.15}, "ground_state": {"method": "r²SCAN+rVV10", "program": "dft", "energy_above_hull_meV_per_atom": 34, "magnetic_order": "none"}, "notes_on_the_results": {"notes": ["Holes, whose edge lies at the zone-boundary point k = (0.5, 0.5, 0.5): 0.54 mₑ along a, 59 along b and 110 along c, with a harmonic mean of 1.58. Their density-of-states mass, with all bands and valleys, is 7.87 mₑ. At the edge's own wavevector, the next band lies 0.53 eV lower. Among the states within 0.1 eV of the edge, that vertical distance falls to about 0.15 eV."]}, "run_times": {"this_property": ["r²SCAN+rVV10 single point with band energies, 2 runs (7 atoms, 54 k-points, bands at 60 k-points): 9 to 10 s each on 4 vCPUs (AMD EPYC).", "r²SCAN+rVV10 single point with band energies, 4 runs (7 atoms, 54 k-points): from 6 s (bands at 320 k-points) to 16 s (bands at 288 k-points) on 16 vCPUs, summing to 48 s.", "BoltzTraP2, band interpolation and Boltzmann transport (7 atoms, 4 bands, 615 irreducible k-points): 20 s on 4 vCPUs (Intel Xeon).", "Together these used 15 vCPU-minutes."]}}